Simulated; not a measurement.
{"layers_of": "I", "formula": "I", "series": "Only the coverage changes.", "face": "MnP-type RhSi(011)", "about": "Part of a network of reactions for the thermal atomic layer deposition of RhSi on itself. The slab was cut from the crystal at rev-vdW-DF2's lattice (a = 5.570, b = 3.107, c = 6.393 Å), and is 7.0 Å thick, with its lowest 50% of atoms held and Si outermost. In rev-vdW-DF2 it had the lowest surface energy of 38 endings of 9 low-index faces that aren't polar, each in its smallest cell, at chemical potentials midway between those of the film's equilibria with its two neighbouring solids. In rev-vdW-DF2's tests of this slab with Cl, CO and an adatom, a finer k-mesh than the energies' moved an energy of adsorption by up to 0.02 eV (1.2%), and more held layers by 0.05 eV (3.8%), where the percentages are of those energies' mean size. The film is taken to be this form of the crystal, though it may grow in another, or be amorphous.", "method": "Plane-wave PAW DFT in our DFT code. rev-vdW-DF2 made the structures and vibrations, from starts that learned potentials proposed, and r²SCAN+rVV10, optB88-vdW and RPBE are single points on those structures. optB88-vdW is close kin to rev-vdW-DF2, so their agreement shows little. RPBE has no dispersion, so it binds large fragments too weakly, to the slab and to each other. A star marks what is adsorbed. Energies are electronic, with no zero-point energy unless they say so. PET-MAD ran with D3 dispersion. The slab is Rh48Si48, with its lowest 48 atoms held, in a cell of 1.58 nm² by 22.5 Å, with a dipole correction. Its k-mesh is 2×2 shifted for structures and 2×2 shifted for energies, which are extrapolated from a Gaussian smearing of 0.2 eV. Each energy had a search for lower electronic states. rev-vdW-DF2's also tested for a magnet, and the other methods have spin only where it found one. Each layer is the lowest that was found with every copy whole and touching the slab, and with no atom of the slab over about 1.8 Å from its site. It has to repeat with the cell, so an order that doesn't fit is missed. Copies may not come within bonding distance, of about 1.25 single bonds, except by metal, Si or B atoms, or as bare P. Nothing here tests a layer against breaking up, or against a compound of the film.", "known_errors": ["Against 9 binding energies of H, O and small molecules on Ru, Rh and Ir, derived from measurements, the mean absolute error was 0.33 eV (29% of the mean size) in rev-vdW-DF2, 0.49 (43%) in r²SCAN+rVV10, 0.33 (29%) in optB88-vdW and 0.29 (25%) in RPBE. In rev-vdW-DF2, all of them were too strong. RPBE's error is mostly that of NH₃ and two alkanes, which it binds too weakly or not at all. In rev-vdW-DF2, 7 differences between them of over 0.2 eV (0.61 on average) were 25% off, and 100% had the right sign. So rev-vdW-DF2 missed our pass mark (0.2 eV and 25%, with differences under 50% off and 85% right in sign). Trends between faces are barely tested. No measured case had a halogen, a precursor or a large ligand, or was on Mo or a compound.", "Against the 7 densest layers seen in vacuum on Ru and Rh, the mean absolute error was 0.10 of a layer (17% of the mean size) in rev-vdW-DF2, 0.14 (23%) in r²SCAN+rVV10, 0.10 (17%) in optB88-vdW and 0.08 (14%) in RPBE. Ours end where one more molecule binds by under 30 kT, partly at assumed temperatures, and Cl's and Br's were 56% and 31% too dense in rev-vdW-DF2, though slow sticking may limit the measured ones. Against 2 measured falls of binding with coverage on Ru, the mean absolute error was 0.18 eV (41% of the mean size) in rev-vdW-DF2, 0.15 (34%) in r²SCAN+rVV10, 0.18 (40%) in optB88-vdW and 0.07 (16%) in RPBE. So rev-vdW-DF2 met our pass mark (20% in the layers, and 0.2 eV and 50% in the falls). No measured case was of a large ligand, or on Mo or a compound.", "For 42 random fragments and faces, a search twice as long from another seed differed by 0.010 eV a copy on average over 216 counts (4% of their mean change with coverage), and 0.24 at worst, where no atom of the slab had moved by over 0.8 Å. Where one had, it was 0.037 eV a copy on average over 69 counts (11% of their mean change with coverage), and 0.23 at worst.", "In 54 random cases with no spin in the narrower cells, VASP's r²SCAN+rVV10 gave the changes in a copy's mean energy with coverage within 0.011 eV of this program's on average (2.4% of their mean size), and 0.05 eV at worst."], "search": "At each count the learned potential PET-MAD began 64 to 80 relaxations, of ordered and random arrangements and of changes to the lowest. Another learned potential also ranked the lowest, with short anneals. DFT relaxed up to 5 of each count, and a lower one may exist.", "reaction": "½ I2(g) → I*", "how_to_read": "A further copy's energy is the mean for those added since the row before. Structures have z from the clean slab's highest atom. Only the last listed copy vibrates, with everything else still, and it needn't be a typical one.", "clean_face_in_rev-vdW-DF2": {"sides_Å": [[13.22, 0.0], [-5.57, 11.98]], "repeats_of_its_smallest_cell": 4, "work_function_eV": 4.84, "highest_atoms_Å": "Si 11.71 0.80 -1.38; Si 7.02 3.80 -1.38; Si -2.37 9.79 -1.38; Si 2.32 6.80 -1.38; Si 4.75 9.46 -1.38; Si 5.62 0.48 -1.38; Si 9.45 6.47 -1.38; Si 0.93 3.47 -1.38; Rh 2.45 9.17 -0.78; Rh 3.32 0.18 -0.78; Rh 7.15 6.17 -0.78; Rh -1.38 3.18 -0.78; Rh 7.72 1.59 -0.78; Rh 3.02 4.59 -0.78; Rh 6.85 10.58 -0.78; Rh -1.67 7.58 -0.78; Rh 4.15 11.64 -0.54; Rh 5.02 2.65 -0.54; Rh 8.85 8.64 -0.54; Rh 0.33 5.65 -0.54; Rh 4.55 7.17 -0.54; Rh -0.15 10.17 -0.54; Rh 9.24 4.18 -0.54; Rh 0.72 1.18 -0.54; Si 9.94 1.96 0.00; Si 5.25 4.96 0.00; Si -4.14 10.95 0.00; Si 0.55 7.96 0.00; Si 1.85 11.34 0.00; Si 2.72 2.35 0.00; Si 6.54 8.35 0.00; Si -1.97 5.35 0.00"}, "layers": [{"copies": 1, "per_nm²": 0.6, "each_further_copy_eV": {"rev-vdW-DF2": -1.45, "r²SCAN+rVV10": -1.55, "optB88-vdW": -1.44, "RPBE": -0.91, "range": "0.64 eV, 48% of their mean size (0.11 eV without RPBE)", "signs": "agree"}, "in_rev-vdW-DF2": {"copies_by_their_bonds": {"I to 2 Rh and 1 Si": 1}, "bonds_to_the_slab_Å": {"I–Rh": "2.81 to 2.82", "I–Si": "3.03"}, "mean_bader_charge_e": -0.2, "work_function_eV": 4.83, "largest_move_of_a_slab_atom_Å": 0.09, "the_last_copy's_wavenumbers_cm-1": "43 61 106", "structure_Å": "I -2.93 7.62 1.77"}}, {"copies": 4, "per_nm²": 2.5, "each_further_copy_eV": {"rev-vdW-DF2": -1.44, "r²SCAN+rVV10": -1.6, "optB88-vdW": -1.47, "RPBE": -1.07, "range": "0.53 eV, 38% of their mean size (0.16 eV without RPBE)", "signs": "agree"}, "mean_of_all_copies_eV": {"rev-vdW-DF2": -1.44, "r²SCAN+rVV10": -1.59, "optB88-vdW": -1.47, "RPBE": -1.03}, "in_rev-vdW-DF2": {"copies_by_their_bonds": {"I to 1 Si": 2, "I to 2 Rh and 1 Si": 1, "I to 1 Rh and 1 Si": 1}, "bonds_to_the_slab_Å": {"I–Rh": "2.76 to 2.93", "I–Si": "2.50 to 2.97"}, "to_the_nearest_other_copy_Å": "4.05 to 5.08", "mean_bader_charge_e": -0.34, "work_function_eV": 5.13, "largest_move_of_a_slab_atom_Å": 0.21, "the_last_copy_is_bonded": "I to 1 Si", "the_last_copy's_wavenumbers_cm-1": "25 36 134", "structure_Å": "I 12.33 2.08 1.72; I 9.69 5.12 2.18; I 0.90 7.58 2.66; I 5.48 4.72 2.67"}}, {"copies": 6, "per_nm²": 3.8, "each_further_copy_eV": {"rev-vdW-DF2": -1.52, "r²SCAN+rVV10": -1.67, "optB88-vdW": -1.56, "RPBE": -1.07, "range": "0.60 eV, 41% of their mean size (0.15 eV without RPBE)", "signs": "agree"}, "mean_of_all_copies_eV": {"rev-vdW-DF2": -1.47, "r²SCAN+rVV10": -1.61, "optB88-vdW": -1.5, "RPBE": -1.04}, "in_rev-vdW-DF2": {"copies_by_their_bonds": {"I to 1 Si": 4, "I to 2 Rh and 1 Si": 2}, "bonds_to_the_slab_Å": {"I–Rh": "2.76 to 2.84", "I–Si": "2.49 to 3.13"}, "to_the_nearest_other_copy_Å": "3.96 to 5.19", "mean_bader_charge_e": -0.34, "work_function_eV": 5.27, "largest_move_of_a_slab_atom_Å": 0.23, "the_last_copy_is_bonded": "I to 1 Si", "the_last_copy's_wavenumbers_cm-1": "23 30 137", "structure_Å": "I 11.16 -1.23 1.71; I -3.61 10.60 2.62; I 1.20 11.60 2.63; I 2.85 7.89 1.70; I 5.69 4.52 2.65; I 10.85 5.56 2.65"}}, {"copies": 8, "per_nm²": 5.1, "each_further_copy_eV": {"rev-vdW-DF2": -1.43, "r²SCAN+rVV10": -1.52, "optB88-vdW": -1.42, "RPBE": -0.76, "range": "0.76 eV, 59% of their mean size (0.10 eV without RPBE)", "signs": "agree"}, "mean_of_all_copies_eV": {"rev-vdW-DF2": -1.46, "r²SCAN+rVV10": -1.59, "optB88-vdW": -1.48, "RPBE": -0.97}, "in_rev-vdW-DF2": {"copies_by_their_bonds": {"I to 2 Rh and 1 Si": 4, "I to 1 Si": 4}, "bonds_to_the_slab_Å": {"I–Rh": "2.78 to 2.85", "I–Si": "2.52 to 2.87"}, "to_the_nearest_other_copy_Å": "3.99", "mean_bader_charge_e": -0.29, "work_function_eV": 5.09, "largest_move_of_a_slab_atom_Å": 0.24, "the_last_copy_is_bonded": "I to 2 Rh and 1 Si", "the_last_copy's_wavenumbers_cm-1": "56 67 114", "structure_Å": "I 7.55 4.98 1.72; I 12.25 1.99 1.72; I 6.63 8.80 2.72; I 2.81 2.81 2.72; I -1.89 5.81 2.72; I 7.50 -0.18 2.72; I 2.85 7.98 1.72; I -1.84 10.97 1.72"}}, {"copies": 10, "per_nm²": 6.3, "each_further_copy_eV": {"rev-vdW-DF2": -1.11, "r²SCAN+rVV10": -1.24, "optB88-vdW": -1.09, "RPBE": -0.3, "range": "0.94 eV, 101% of their mean size (0.15 eV without RPBE)", "signs": "agree"}, "mean_of_all_copies_eV": {"rev-vdW-DF2": -1.39, "r²SCAN+rVV10": -1.52, "optB88-vdW": -1.4, "RPBE": -0.84}, "in_rev-vdW-DF2": {"copies_by_their_bonds": {"I to 2 Rh and 1 Si": 6, "I to 1 Si": 4}, "bonds_to_the_slab_Å": {"I–Rh": "2.73 to 3.03", "I–Si": "2.51 to 2.90"}, "to_the_nearest_other_copy_Å": "3.61 to 4.04", "mean_bader_charge_e": -0.27, "work_function_eV": 5.01, "largest_move_of_a_slab_atom_Å": 0.28, "the_last_copy_is_bonded": "I to 1 Si", "the_last_copy's_wavenumbers_cm-1": "28 52 130", "structure_Å": "I 6.40 1.60 1.70; I 6.20 8.26 2.78; I 2.49 2.88 2.72; I 10.25 2.15 2.80; I 7.61 5.00 1.65; I 7.52 11.88 1.98; I 3.30 10.34 2.00; I -2.85 7.44 1.70; I -1.72 10.97 1.74; I 0.98 7.09 2.55"}}, {"copies": 12, "per_nm²": 7.6, "each_further_copy_eV": {"rev-vdW-DF2": -1.0, "r²SCAN+rVV10": -1.1, "optB88-vdW": -0.98, "RPBE": -0.19, "range": "0.91 eV, 111% of their mean size (0.12 eV without RPBE)", "signs": "agree"}, "mean_of_all_copies_eV": {"rev-vdW-DF2": -1.33, "r²SCAN+rVV10": -1.45, "optB88-vdW": -1.33, "RPBE": -0.73}, "in_rev-vdW-DF2": {"copies_by_their_bonds": {"I to 2 Rh and 1 Si": 8, "I to 1 Si": 4}, "bonds_to_the_slab_Å": {"I–Rh": "2.76 to 2.95", "I–Si": "2.57 to 2.85"}, "to_the_nearest_other_copy_Å": "3.63 to 3.74", "mean_bader_charge_e": -0.24, "work_function_eV": 4.93, "largest_move_of_a_slab_atom_Å": 0.3, "the_last_copy_is_bonded": "I to 2 Rh and 1 Si", "the_last_copy's_wavenumbers_cm-1": "82 93 117", "structure_Å": "I 5.32 4.92 2.86; I 1.70 4.56 1.69; I -1.05 8.91 1.91; I -4.07 10.91 2.86; I 2.98 7.96 1.69; I 12.37 1.97 1.69; I 1.78 11.39 2.86; I -2.04 5.40 2.86; I 8.09 7.29 1.91; I 4.26 1.30 1.91; I 8.34 2.92 1.91; I 5.53 10.55 1.69"}}, {"copies": 13, "per_nm²": 8.2, "each_further_copy_eV": {"rev-vdW-DF2": 0.43, "r²SCAN+rVV10": 0.58, "optB88-vdW": 0.52, "RPBE": 1.18, "range": "0.75 eV, 111% of their mean size (0.15 eV without RPBE)", "signs": "agree"}, "mean_of_all_copies_eV": {"rev-vdW-DF2": -1.19, "r²SCAN+rVV10": -1.29, "optB88-vdW": -1.19, "RPBE": -0.58}, "in_rev-vdW-DF2": {"copies_by_their_bonds": {"I to 1 Si": 6, "I to 2 Rh and 1 Si": 4, "I to 2 Rh": 3}, "bonds_to_the_slab_Å": {"I–Rh": "2.64 to 2.87", "I–Si": "2.55 to 2.89"}, "to_the_nearest_other_copy_Å": "3.37 to 3.67", "mean_bader_charge_e": -0.22, "work_function_eV": 5.02, "largest_move_of_a_slab_atom_Å": 0.46, "the_last_copy_is_bonded": "I to 2 Rh", "the_last_copy's_wavenumbers_cm-1": "58 119 141", "structure_Å": "I -2.97 7.58 1.68; I -1.32 10.91 1.68; I 7.70 5.01 1.63; I -4.46 10.90 2.94; I 0.61 7.57 2.83; I 6.19 8.12 2.83; I -0.47 4.15 1.82; I 3.56 5.79 1.78; I 2.27 10.83 2.90; I 9.78 2.27 2.93; I 2.59 2.40 2.83; I 6.28 1.79 1.64; I 5.71 11.44 1.57"}}, {"copies": 14, "per_nm²": 8.8, "each_further_copy_eV": {"rev-vdW-DF2": -0.14, "r²SCAN+rVV10": 0.01, "optB88-vdW": -0.08, "RPBE": 0.74, "range": "0.88 eV, 363% of their mean size (0.15 eV without RPBE)", "signs": "differ, but only by RPBE's"}, "mean_of_all_copies_eV": {"rev-vdW-DF2": -1.12, "r²SCAN+rVV10": -1.2, "optB88-vdW": -1.11, "RPBE": -0.49}, "in_rev-vdW-DF2": {"copies_by_their_bonds": {"I to 1 Si": 7, "I to 2 Rh": 5, "I to 2 Rh and 1 Si": 2}, "bonds_to_the_slab_Å": {"I–Rh": "2.63 to 2.88", "I–Si": "2.54 to 3.08"}, "to_the_nearest_other_copy_Å": "3.40 to 3.56", "mean_bader_charge_e": -0.19, "work_function_eV": 5.01, "largest_move_of_a_slab_atom_Å": 0.4, "the_last_copy_is_bonded": "I to 2 Rh", "the_last_copy's_wavenumbers_cm-1": "66 112 149", "structure_Å": "I 8.15 5.14 1.60; I 1.76 10.88 2.98; I -0.43 2.02 1.65; I 9.56 2.00 2.95; I 4.88 4.94 2.94; I -1.05 8.78 1.80; I 3.19 8.00 1.64; I 5.44 10.93 1.67; I -1.82 5.40 2.89; I 2.90 1.90 2.95; I -3.97 10.60 2.75; I 6.73 8.03 2.91; I 1.54 4.89 1.63; I 6.23 1.86 1.61"}}, {"copies": 16, "per_nm²": 10.1, "each_further_copy_eV": {"rev-vdW-DF2": -0.36, "r²SCAN+rVV10": -0.26, "optB88-vdW": -0.28, "RPBE": 0.59, "range": "0.95 eV, 255% of their mean size (0.10 eV without RPBE)", "signs": "differ, but only by RPBE's"}, "mean_of_all_copies_eV": {"rev-vdW-DF2": -1.02, "r²SCAN+rVV10": -1.08, "optB88-vdW": -1.0, "RPBE": -0.35}, "in_rev-vdW-DF2": {"copies_by_their_bonds": {"I to 2 Rh": 8, "I to 1 Si": 8}, "bonds_to_the_slab_Å": {"I–Rh": "2.64 to 2.73", "I–Si": "2.68"}, "to_the_nearest_other_copy_Å": "3.47", "mean_bader_charge_e": -0.16, "work_function_eV": 4.95, "largest_move_of_a_slab_atom_Å": 0.35, "the_last_copy_is_bonded": "I to 1 Si", "the_last_copy's_wavenumbers_cm-1": "79 92 95", "structure_Å": "I 5.39 10.93 1.63; I 8.07 5.00 1.63; I -4.52 10.93 2.98; I 4.88 4.94 2.97; I 3.38 8.00 1.63; I -3.13 7.93 1.63; I 1.98 10.99 2.97; I -1.84 5.00 2.97; I 1.57 4.94 1.63; I -1.32 10.99 1.63; I 9.57 1.94 2.97; I 0.18 7.93 2.97; I 2.86 2.01 2.97; I 6.27 1.94 1.63; I -0.44 2.01 1.63; I 6.68 8.00 2.97"}}], "denser_layers": "With 17 copies PET-MAD's relaxations left no such layer: two copies came within bonding distance (32 starts). DFT didn't try that count. So the last row is where the search ended, and a real layer may saturate before or after it.", "unevenness": "In rev-vdW-DF2 these counts lie above patches of a thinner and a denser layer: 13 (0.54 eV a cell), 14 (0.51 eV a cell). Either the copies gather into islands, or the cell or the search missed a lower arrangement.", "whether_the_methods_agree_on_further_copies": {"margin_eV": 0.05, "on_each_member's_sign": {"agree": 7, "disagree": 2}, "on_each_pair's_order": {"agree": 32, "disagree": 0, "too_close_to_tell": 4}}, "run_times": ["a search for a fragment's layers with the learned potential PET-MAD (116 atoms): 2,621 s on 16 vCPUs (AMD EPYC).", "anneals by molecular dynamics, and relaxations with a learned potential, and not DFT, 9 runs (97 to 112 atoms): 103 to 117 s each on one shared H100.", "relaxations with a learned potential, and not DFT, 9 runs (97 to 112 atoms): 1 to 2 s each on one shared H100.", "rev-vdW-DF2 relaxation of a slab in our DFT code, 34 runs (96 to 112 atoms): 34 to 345 s each on 16 vCPUs (AMD EPYC, Intel Xeon).", "rev-vdW-DF2 single point on a slab in our DFT code, with a search for lower electronic states, 11 runs (96 to 112 atoms): 20 to 515 s each on 16 vCPUs (AMD EPYC).", "r²SCAN+rVV10 single point on a slab in our DFT code, with a search for lower electronic states, 10 runs (96 to 112 atoms): 98 to 297 s each on 16 vCPUs (AMD EPYC, Intel Xeon).", "optB88-vdW single point on a slab in our DFT code, with a search for lower electronic states, 10 runs (96 to 112 atoms): 34 to 73 s each on 16 vCPUs (AMD EPYC).", "RPBE single point on a slab in our DFT code, with a search for lower electronic states, 10 runs (96 to 112 atoms): 19 to 44 s each on 16 vCPUs (AMD EPYC).", "rev-vdW-DF2 force constants of an adsorbate by finite differences in our DFT code, 9 runs (97 to 112 atoms): 113 to 188 s each on 16 vCPUs (AMD EPYC)."]}